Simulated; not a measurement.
{"series": "A free film of a compound in the phase monoclinic (P2₁/c) with (-111) faces, 6 layers of cations thick, in a 2×1 cell, at its crystal's own lattice, bare", "what_changes": "the compound", "about": "These values are gathered from the members' own records, and the series may have further members that aren't given here. A pair of members is compared in the methods that have both. The methods disagree on it if two put it in opposite orders, each by more than any stated margin, and it's otherwise too close to tell if one is within that margin. Signs are counted likewise. A percentage is null where the mean size is within the margin. Agreement between methods doesn't show that they're right.", "quantities": [{"quantity": "the mean surface energy of its two faces, in J/m²", "methods_and_checks": ["Single points, in VASP unless another code is named, on r²SCAN+rVV10 structures that the learned potential PET-MAD searched, at 0 K with static nuclei. One-shot HSE06 is HSE06's energy and levels on r²SCAN+rVV10's orbitals, without self-consistency. r²SCAN+rVV10's bare surface energies, as means over Wulff shapes, against 17 measured on oxides, nearly all by calorimetry on powders: 28% off on average (our mark is 25%), and 7 are too large in size; the changes between them are 79% off (mark 50%), and 37 of 49 go the right way. This missed our marks. The measurements disagree too: monoclinic ZrO2 has 3.45 J/m² by its heat of solution (Radha et al., 2009), and 1.93 by that of adsorbing water (Drazin and Castro, 2015). r²SCAN+rVV10's shifts of the outer atoms, against 18 from diffraction on TiO2, Al2O3, MgO and ZnO: 64% off on average (our mark is 40%), and 12 are too large in size; 16 of 18 have the right sign. This missed our marks. A search with twice the effort, from another seed, found a lower form, by over 0.02 J/m², in 0 of 40 bare films that keep their phase. The largest gain was 0.00 J/m², or 0% of their mean surface energy. The records give the forms so found, but a film with no such start may have missed as much."], "members": [{"member": "HfO2", "r²SCAN+rVV10": 1.505, "r²SCAN": 1.261, "PBEsol": 1.178, "LDA": 1.396, "one-shot HSE06": 1.129}, {"member": "ZrO2", "r²SCAN+rVV10": 1.363, "r²SCAN": 1.139, "PBEsol": 1.082, "LDA": 1.294, "one-shot HSE06": 1.042}, {"member": "Hf0.5Zr0.5O2", "r²SCAN+rVV10": 1.429, "r²SCAN": 1.196, "PBEsol": 1.126, "LDA": 1.341, "one-shot HSE06": 1.082}], "agreement": {"margin": 0.02, "all methods": {"on_each_member's_sign": {"agree": 3, "disagree": 0}, "on_each_pair's_order": {"agree": 3, "disagree": 0}}, "r²SCAN against r²SCAN+rVV10": {"on_each_member's_sign": {"agree": 3, "disagree": 0}, "on_each_pair's_order": {"agree": 3, "disagree": 0}, "mean_difference": -0.234, "mean_absolute_difference_as_percent_of_the_mean_size": 16.3, "mean_absolute_difference_in_changes_between_members_as_percent_of_their_mean_size": 14.1}, "PBEsol against r²SCAN+rVV10": {"on_each_member's_sign": {"agree": 3, "disagree": 0}, "on_each_pair's_order": {"agree": 3, "disagree": 0}, "mean_difference": -0.304, "mean_absolute_difference_as_percent_of_the_mean_size": 21.2, "mean_absolute_difference_in_changes_between_members_as_percent_of_their_mean_size": 32.4}, "LDA against r²SCAN+rVV10": {"on_each_member's_sign": {"agree": 3, "disagree": 0}, "on_each_pair's_order": {"agree": 3, "disagree": 0}, "mean_difference": -0.0887, "mean_absolute_difference_as_percent_of_the_mean_size": 6.2, "mean_absolute_difference_in_changes_between_members_as_percent_of_their_mean_size": 28.2}, "one-shot HSE06 against r²SCAN+rVV10": {"on_each_member's_sign": {"agree": 3, "disagree": 0}, "on_each_pair's_order": {"agree": 3, "disagree": 0}, "mean_difference": -0.348, "mean_absolute_difference_as_percent_of_the_mean_size": 24.3, "mean_absolute_difference_in_changes_between_members_as_percent_of_their_mean_size": 38.7}}}, {"quantity": "the film's energy over the compound's usual crystal, in meV per cation", "methods_and_checks": ["Single points, in VASP unless another code is named, on r²SCAN+rVV10 structures that the learned potential PET-MAD searched, at 0 K with static nuclei. One-shot HSE06 is HSE06's energy and levels on r²SCAN+rVV10's orbitals, without self-consistency. r²SCAN+rVV10's bare surface energies, as means over Wulff shapes, against 17 measured on oxides, nearly all by calorimetry on powders: 28% off on average (our mark is 25%), and 7 are too large in size; the changes between them are 79% off (mark 50%), and 37 of 49 go the right way. This missed our marks. The measurements disagree too: monoclinic ZrO2 has 3.45 J/m² by its heat of solution (Radha et al., 2009), and 1.93 by that of adsorbing water (Drazin and Castro, 2015). r²SCAN+rVV10's shifts of the outer atoms, against 18 from diffraction on TiO2, Al2O3, MgO and ZnO: 64% off on average (our mark is 40%), and 12 are too large in size; 16 of 18 have the right sign. This missed our marks. A search with twice the effort, from another seed, found a lower form, by over 0.02 J/m², in 0 of 40 bare films that keep their phase. The largest gain was 0.00 J/m², or 0% of their mean surface energy. The records give the forms so found, but a film with no such start may have missed as much."], "members": [{"member": "HfO2", "r²SCAN+rVV10": 340.9, "r²SCAN": 285.8, "PBEsol": 266.9, "LDA": 316.3, "one-shot HSE06": 255.7}, {"member": "ZrO2", "r²SCAN+rVV10": 314.6, "r²SCAN": 263.0, "PBEsol": 249.7, "LDA": 298.6, "one-shot HSE06": 240.5}, {"member": "Hf0.5Zr0.5O2", "r²SCAN+rVV10": 326.8, "r²SCAN": 273.5, "PBEsol": 257.6, "LDA": 306.7, "one-shot HSE06": 247.4}], "agreement": {"margin": 3.0, "all methods": {"on_each_member's_sign": {"agree": 3, "disagree": 0}, "on_each_pair's_order": {"agree": 3, "disagree": 0}}, "r²SCAN against r²SCAN+rVV10": {"on_each_member's_sign": {"agree": 3, "disagree": 0}, "on_each_pair's_order": {"agree": 3, "disagree": 0}, "mean_difference": -53.3, "mean_absolute_difference_as_percent_of_the_mean_size": 16.3, "mean_absolute_difference_in_changes_between_members_as_percent_of_their_mean_size": 13.3}, "PBEsol against r²SCAN+rVV10": {"on_each_member's_sign": {"agree": 3, "disagree": 0}, "on_each_pair's_order": {"agree": 3, "disagree": 0}, "mean_difference": -69.4, "mean_absolute_difference_as_percent_of_the_mean_size": 21.2, "mean_absolute_difference_in_changes_between_members_as_percent_of_their_mean_size": 34.6}, "LDA against r²SCAN+rVV10": {"on_each_member's_sign": {"agree": 3, "disagree": 0}, "on_each_pair's_order": {"agree": 3, "disagree": 0}, "mean_difference": -20.2, "mean_absolute_difference_as_percent_of_the_mean_size": 6.2, "mean_absolute_difference_in_changes_between_members_as_percent_of_their_mean_size": 32.7}, "one-shot HSE06 against r²SCAN+rVV10": {"on_each_member's_sign": {"agree": 3, "disagree": 0}, "on_each_pair's_order": {"agree": 3, "disagree": 0}, "mean_difference": -79.6, "mean_absolute_difference_as_percent_of_the_mean_size": 24.3, "mean_absolute_difference_in_changes_between_members_as_percent_of_their_mean_size": 42.2}}}, {"quantity": "the film's gap, in eV", "methods_and_checks": ["Single points, in VASP unless another code is named, on r²SCAN+rVV10 structures that the learned potential PET-MAD searched, at 0 K with static nuclei. One-shot HSE06 is HSE06's energy and levels on r²SCAN+rVV10's orbitals, without self-consistency. The crystals' ionisation energies in HSE06, one-shot or self-consistent, against 9 from photoemission on oxides and GaN: 7% off on average (our mark is 10%), and 3 are too large in size; the changes between them are 71% off (mark 50%), and 24 of 27 go the right way. This missed our marks. A search with twice the effort, from another seed, found a lower form, by over 0.02 J/m², in 0 of 40 bare films that keep their phase. The largest gain was 0.00 J/m², or 0% of their mean surface energy. The records give the forms so found, but a film with no such start may have missed as much. One-shot gaps are wider than self-consistent ones by 10% in TiO2, 32% in CeO2, and within 5% of them in our other compounds that had both."], "members": [{"member": "HfO2", "r²SCAN+rVV10": 4.18, "one-shot HSE06": 5.4}, {"member": "ZrO2", "r²SCAN+rVV10": 3.89, "one-shot HSE06": 5.08}, {"member": "Hf0.5Zr0.5O2", "r²SCAN+rVV10": 3.94, "one-shot HSE06": 5.14}], "agreement": {"margin": 0.05, "one-shot HSE06 against r²SCAN+rVV10": {"on_each_member's_sign": {"agree": 3, "disagree": 0}, "on_each_pair's_order": {"agree": 2, "disagree": 0, "too_close_to_tell": 1}, "mean_difference": 1.2, "mean_absolute_difference_as_percent_of_the_mean_size": 30.1, "mean_absolute_difference_in_changes_between_members_as_percent_of_their_mean_size": 10.3}}}, {"quantity": "the crystal's ionisation energy through the film's faces, as their mean, in eV", "methods_and_checks": ["Single points, in VASP unless another code is named, on r²SCAN+rVV10 structures that the learned potential PET-MAD searched, at 0 K with static nuclei. One-shot HSE06 is HSE06's energy and levels on r²SCAN+rVV10's orbitals, without self-consistency. The crystals' ionisation energies in HSE06, one-shot or self-consistent, against 9 from photoemission on oxides and GaN: 7% off on average (our mark is 10%), and 3 are too large in size; the changes between them are 71% off (mark 50%), and 24 of 27 go the right way. This missed our marks. A search with twice the effort, from another seed, found a lower form, by over 0.02 J/m², in 0 of 40 bare films that keep their phase. The largest gain was 0.00 J/m², or 0% of their mean surface energy. The records give the forms so found, but a film with no such start may have missed as much. One-shot gaps are wider than self-consistent ones by 10% in TiO2, 32% in CeO2, and within 5% of them in our other compounds that had both."], "members": [{"member": "HfO2", "r²SCAN+rVV10": 7.29, "one-shot HSE06": 8.02}, {"member": "ZrO2", "r²SCAN+rVV10": 7.17, "one-shot HSE06": 7.89}, {"member": "Hf0.5Zr0.5O2", "r²SCAN+rVV10": 7.22, "one-shot HSE06": 7.95}], "agreement": {"margin": 0.05, "one-shot HSE06 against r²SCAN+rVV10": {"on_each_member's_sign": {"agree": 3, "disagree": 0}, "on_each_pair's_order": {"agree": 2, "disagree": 0, "too_close_to_tell": 1}, "mean_difference": 0.727, "mean_absolute_difference_as_percent_of_the_mean_size": 10.1, "mean_absolute_difference_in_changes_between_members_as_percent_of_their_mean_size": 8.3}}}, {"quantity": "the mean surface stress, in N/m", "methods_and_checks": ["Single points, in VASP unless another code is named, on r²SCAN+rVV10 structures that the learned potential PET-MAD searched, at 0 K with static nuclei. One-shot HSE06 is HSE06's energy and levels on r²SCAN+rVV10's orbitals, without self-consistency. It hasn't been checked against measurements. A search with twice the effort, from another seed, found a lower form, by over 0.02 J/m², in 0 of 40 bare films that keep their phase. The largest gain was 0.00 J/m², or 0% of their mean surface energy. The records give the forms so found, but a film with no such start may have missed as much."], "members": [{"member": "HfO2", "r²SCAN+rVV10": 3.17}, {"member": "ZrO2", "r²SCAN+rVV10": 2.9}, {"member": "Hf0.5Zr0.5O2", "r²SCAN+rVV10": 3.01}]}]}